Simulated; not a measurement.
{"material": "CuAu(101) on ZrO₂(111) (baddeleyite structure)", "family": "metal films on oxides and halides", "design": {"metal": "CuAu(101)", "substrate": "ZrO2(111)"}, "interface": "CuAu(101) on ZrO₂(111) (baddeleyite structure)", "metal_structure": "L1₀", "model": "A clean film on a clean face, at 0 K. It is strained to a common cell with at least six of its atoms to a layer, and never to a smaller one or a multiple of that, even where the two lattices match, so it usually meets the face at many different sites. The work of adhesion is the work to part them, or twice the metal's surface energy if that is less. The contact angle follows from it by the Young–Dupré equation.", "method": "r²SCAN+rVV10 with PAW at 450 eV, in the DFT code. The learned potential PET-MAD searched for the face's reconstruction and the film's placing, and DFT relaxed the lowest that it found, with the ceramic's lower half held and the film's outer layers rigid. There is no dipole correction. Each material's crystal and surface energy, and an insulator's band edges, were calculated once beforehand, and aren't among this design's timed runs.", "check_against_measurements": {"summary": "The work of adhesion was compared with published wetting, mostly read at second hand (Harding 1970, Ogino 1973, Li 1992, Gladkikh 2015, and others). Nearly all is of liquid drops, whose works were divided by 0.78, the median ratio of the liquids' measured tensions to the calculated surface energies. On 46 pairs, changes were 0.73 J/m² off, against 0.84 for predicting none, but changes of substrate alone were no better than predicting none, and Fe, Co and Ni on silica came out about 1 J/m² too low. So the least change is supported only for a change of metal. A single contact angle, fitted to all pairs, does better, at 0.60. Pairs that reacted in the laboratory were left out, though some are allowed here, such as Ti on MgO. The angle was not scored, and the height and the barrier are unchecked. Three pairs that were found later, on Y₂O₃ and BaTiO₃, were missed by 0.4 to 0.6 J/m², and leave those figures nearly as they are. Only 16 of the listed crystals were compared, so the rest are unchecked, as are films of Sb, Bi and compounds.", "properties": {"work of adhesion": {"bar": "missed, with an error in a change of 0.73 J/m² where at most 0.45 was allowed, and 73% of signs right where 80% were needed", "least_change_taken_as_resolved": "0.8 J/m²"}}, "failed": {"a work of adhesion's change between two substrates": "an error in a change of 0.68 J/m², against a bar of 0.45 and 0.60 for predicting no change"}}, "warnings": ["The film is perfectly ordered, and none of its elements is let gather at a face. Its contact angle is only formal."], "work_of_adhesion_J_per_m2": 0.84, "work_to_part_J_per_m2": 0.84, "work_to_part_before_sides_relax_J_per_m2": 1.1, "work_to_part_by_PET_MAD_J_per_m2": 0.44, "given_back_as_sides_relax_J_per_m2": {"film": 0.14, "ceramic": 0.11}, "contact_angle_degrees": 114, "metal_surface_energy_J_per_m2": 1.41, "ceramic_surface_energy_mean_of_both_faces_J_per_m2": 1.57, "first_layer_above_highest_ceramic_atom_angstrom": 1.87, "first_layer_to_nearest_ceramic_atom": {"Au–O": {"least_angstrom": 2.25, "mean_angstrom": 2.86, "film_atoms": 11, "film_atoms_near_the_least": 3, "near_means_within_angstrom": 0.35}, "Au–Zr": {"least_angstrom": 3.03, "mean_angstrom": 3.35, "film_atoms": 11, "film_atoms_near_the_least": 6, "near_means_within_angstrom": 0.35}, "Cu–O": {"least_angstrom": 1.92, "mean_angstrom": 2.43, "film_atoms": 11, "film_atoms_near_the_least": 7, "near_means_within_angstrom": 0.35}, "Cu–Zr": {"least_angstrom": 2.98, "mean_angstrom": 3.26, "film_atoms": 11, "film_atoms_near_the_least": 9, "near_means_within_angstrom": 0.35}}, "in_the_top_angstrom_of_a_cell_of_the_bare_face": "4 O and 1 Zr", "area_angstrom2": 148.3, "film_principal_strains": [0.0428, 0.0014], "angle_as_laid_between_film_shortest_in_plane_bond_and_face_shortest_repeat_degrees": 19.7, "k_mesh": [4, 2, 1], "electron_barrier_with_HSE06_edges_eV": 1.54, "ceramic_HSE06_gap_on_its_mesh_eV": 5.23, "barrier_range_over_the_middle_atoms_eV": 0.93, "barrier_definition": "The bulk's HSE06 conduction edge, lined up on the electrostatic potential at the slab's middle atoms, less the slab's r²SCAN+rVV10 Fermi level. The range is the span of those atoms' line-ups. That span is between single sites of a thin, relaxed slab, and isn't the mean's error. In 173 test designs the innermost atoms alone moved the mean by at most about 0.25 eV.", "bulk_HSE06_and_r2SCAN_edges_seconds_on_16_CPUs": 103, "crystals": ["ZrO₂ is indexed in P21/c, with a = 5.131 Å, b = 5.232 Å, c = 5.290 Å, β = 99.2°, as DFT relaxed it.", "CuAu is indexed in P4/mmm, with a = 2.845 Å, c = 3.533 Å, as DFT relaxed it. It started from the Crystallography Open Database's entry 9004223, which PET-MAD relaxed first."], "structure_relaxed_by_PET_MAD": {"cell_angstrom": [[7.328, 0.0, 0.0], [-2.103, 20.23, 0.0], [0.0, 0.0, 27.474]], "elements": ["O", "O", "O", "O", "O", "O", "O", "O", "O", "O", "O", "O", "Zr", "Zr", "Zr", "Zr", "Zr", "Zr", "Zr", "Zr", "Zr", "Zr", "Zr", "Zr", "O", "O", "O", "O", "O", "O", "O", "O", "O", "O", "O", "O", "O", "O", "O", "O", "O", "O", "O", "O", "O", "O", "O", "O", "Zr", "Zr", "Zr", "Zr", "Zr", "Zr", "Zr", "Zr", "Zr", "Zr", "Zr", "Zr", "O", "O", "O", "O", "O", "O", "O", "O", "O", "O", "O", "O", "O", "O", "O", "O", "O", "O", "O", "O", "O", "O", "O", "O", "Zr", "Zr", "Zr", "Zr", "Zr", "Zr", "Zr", "Zr", "Zr", "Zr", "Zr", "Zr", "O", "O", "O", "O", "O", "O", "O", "O", "O", "O", "O", "O", "Cu", "Cu", "Cu", "Cu", "Cu", "Cu", "Cu", "Cu", "Cu", "Cu", "Cu", "Au", "Au", "Au", "Au", "Au", "Au", "Au", "Au", "Au", "Au", "Au", "Cu", "Cu", "Cu", "Cu", "Cu", "Cu", "Cu", "Cu", "Cu", "Cu", "Cu", "Au", "Au", "Au", "Au", "Au", "Au", "Au", "Au", "Au", "Au", "Au", "Cu", "Cu", "Cu", "Cu", "Cu", "Cu", "Cu", "Cu", "Cu", "Cu", "Cu", "Au", "Au", "Au", "Au", "Au", "Au", "Au", "Au", "Au", "Au", "Au", "Cu", "Cu", "Cu", "Cu", "Cu", "Cu", "Cu", "Cu", "Cu", "Cu", "Cu", "Au", "Au", "Au", "Au", "Au", "Au", "Au", "Au", "Au", "Au", "Au"], "positions_angstrom": [[3.321, 3.567, 5.5], [0.177, 10.31, 5.5], [4.361, 17.054, 5.5], [6.253, 2.902, 5.769], [3.109, 9.646, 5.769], [-0.035, 16.389, 5.769], [1.007, 5.459, 5.839], [5.191, 12.203, 5.839], [2.047, 18.946, 5.839], [4.826, 6.27, 6.024], [1.682, 13.013, 6.024], [-1.461, 19.757, 6.024], [2.987, 5.273, 6.437], [-0.157, 12.016, 6.437], [4.027, 18.76, 6.437], [6.577, 4.881, 6.503], [3.433, 11.625, 6.503], [0.289, 18.368, 6.503], [4.346, 2.312, 6.693], [1.203, 9.055, 6.693], [5.387, 15.798, 6.693], [0.361, 1.599, 6.773], [4.546, 8.342, 6.773], [1.402, 15.086, 6.773], [5.783, 0.697, 7.093], [2.639, 7.441, 7.093], [-0.505, 14.184, 7.093], [2.43, 1.574, 7.156], [-0.713, 8.318, 7.156], [3.471, 15.061, 7.156], [4.626, 4.116, 7.619], [1.482, 10.86, 7.619], [-1.661, 17.603, 7.619], [0.308, 3.471, 7.751], [4.493, 10.214, 7.751], [1.349, 16.958, 7.751], [-0.534, 5.826, 8.326], [3.65, 12.57, 8.326], [0.506, 19.313, 8.326], [2.45, 5.175, 8.499], [-0.694, 11.918, 8.499], [3.491, 18.662, 8.499], [0.43, 0.945, 8.73], [4.614, 7.689, 8.73], [1.47, 14.432, 8.73], [4.364, 1.859, 8.908], [1.22, 8.602, 8.908], [5.405, 15.346, 8.908], [2.452, 0.882, 9.282], [-0.692, 7.625, 9.282], [3.492, 14.368, 9.282], [5.877, 0.402, 9.359], [2.733, 7.146, 9.359], [-0.41, 13.889, 9.359], [0.571, 4.445, 9.516], [4.755, 11.188, 9.516], [1.612, 17.932, 9.516], [4.003, 3.97, 9.63], [0.878, 10.707, 9.636], [5.064, 17.461, 9.63], [2.143, 2.999, 9.994], [6.344, 9.735, 9.996], [3.198, 16.468, 9.997], [6.02, 3.891, 10.185], [2.9, 10.63, 10.206], [-0.247, 17.382, 10.184], [0.852, 6.394, 10.399], [5.079, 13.127, 10.408], [1.879, 19.899, 10.375], [3.789, 5.76, 10.602], [0.736, 12.517, 10.558], [4.896, 19.269, 10.548], [6.146, 1.366, 11.17], [3.019, 8.114, 11.204], [-0.132, 14.86, 11.169], [1.794, 0.791, 11.301], [5.998, 7.508, 11.288], [2.964, 14.239, 11.323], [4.0, 3.271, 11.768], [0.905, 10.011, 11.774], [5.1, 16.826, 11.743], [0.65, 4.092, 11.829], [4.903, 10.889, 11.821], [1.729, 17.618, 11.784], [6.05, 3.195, 12.155], [2.961, 9.973, 12.185], [-0.174, 16.699, 12.158], [2.132, 2.596, 12.218], [6.334, 9.343, 12.192], [3.226, 16.102, 12.166], [5.126, 20.152, 12.389], [4.068, 6.708, 12.419], [1.057, 13.464, 12.351], [0.261, 6.231, 12.417], [4.607, 13.013, 12.483], [1.358, 19.753, 12.392], [5.738, 5.305, 12.694], [2.708, 12.068, 12.801], [-0.466, 18.827, 12.753], [2.248, 6.099, 13.097], [-0.693, 12.892, 13.12], [3.331, 19.516, 12.944], [0.1, 1.87, 13.251], [4.462, 8.724, 13.172], [1.38, 15.426, 13.059], [3.187, 1.242, 13.357], [-0.036, 7.944, 13.409], [4.424, 14.816, 13.358], [4.221, 3.988, 15.318], [0.892, 18.338, 15.49], [4.472, 22.281, 15.152], [3.032, 16.6, 15.494], [-1.26, 20.068, 15.541], [2.327, 11.227, 15.163], [5.098, 14.818, 15.261], [1.984, 5.848, 15.134], [4.659, 9.321, 15.17], [-0.03, 12.979, 15.161], [-0.34, 7.591, 15.32], [1.801, 21.562, 15.517], [0.483, 15.726, 15.417], [3.532, 19.31, 15.392], [2.598, 13.858, 15.474], [-1.666, 17.476, 15.304], [2.164, 8.62, 15.408], [4.838, 12.018, 15.403], [-0.374, 23.454, 15.393], [4.483, 6.633, 15.472], [-0.155, 10.346, 15.359], [6.746, 4.83, 15.342], [0.661, 22.542, 17.619], [-0.215, 16.999, 17.572], [2.909, 20.671, 17.59], [1.92, 15.136, 17.615], [5.004, 18.84, 17.554], [1.162, 9.584, 17.599], [4.106, 13.273, 17.59], [0.544, 4.122, 17.586], [3.415, 7.774, 17.58], [-1.036, 11.41, 17.597], [5.708, 5.891, 17.607], [3.264, 23.404, 17.5], [2.409, 17.933, 17.625], [-1.863, 21.655, 17.524], [4.564, 16.034, 17.58], [0.317, 19.841, 17.558], [3.749, 10.493, 17.524], [-0.663, 14.148, 17.476], [3.116, 5.057, 17.549], [5.966, 8.676, 17.506], [1.515, 12.314, 17.523], [0.91, 6.851, 17.493], [4.486, 4.482, 19.758], [1.624, 19.195, 19.758], [4.573, 22.873, 19.758], [3.814, 17.356, 19.758], [-0.566, 21.034, 19.758], [3.055, 11.838, 19.758], [-1.324, 15.516, 19.758], [2.296, 6.321, 19.758], [5.245, 9.999, 19.758], [0.866, 13.677, 19.758], [0.107, 8.16, 19.758], [2.004, 21.953, 19.758], [1.245, 16.436, 19.758], [4.194, 20.114, 19.758], [3.435, 14.597, 19.758], [-0.945, 18.275, 19.758], [2.676, 9.08, 19.758], [5.624, 12.758, 19.758], [1.917, 3.562, 19.758], [4.866, 7.24, 19.758], [0.486, 10.919, 19.758], [-0.273, 5.401, 19.758], [1.223, 23.265, 21.974], [0.464, 17.748, 21.974], [3.413, 21.426, 21.974], [2.654, 15.908, 21.974], [-1.726, 19.587, 21.974], [1.895, 10.391, 21.974], [4.844, 14.069, 21.974], [1.136, 4.874, 21.974], [4.085, 8.552, 21.974], [-0.295, 12.23, 21.974], [6.275, 6.713, 21.974], [5.895, 3.954, 21.974], [3.033, 18.667, 21.974], [-1.346, 22.345, 21.974], [5.223, 16.828, 21.974], [0.844, 20.506, 21.974], [4.464, 11.311, 21.974], [0.085, 14.989, 21.974], [3.706, 5.793, 21.974], [-0.674, 9.471, 21.974], [2.275, 13.15, 21.974], [1.516, 7.632, 21.974]]}, "structure_relaxed_by_DFT": {"cell_angstrom": [[7.328, 0.0, 0.0], [-2.103, 20.23, 0.0], [0.0, 0.0, 27.474]], "elements": ["O", "O", "O", "O", "O", "O", "O", "O", "O", "O", "O", "O", "Zr", "Zr", "Zr", "Zr", "Zr", "Zr", "Zr", "Zr", "Zr", "Zr", "Zr", "Zr", "O", "O", "O", "O", "O", "O", "O", "O", "O", "O", "O", "O", "O", "O", "O", "O", "O", "O", "O", "O", "O", "O", "O", "O", "Zr", "Zr", "Zr", "Zr", "Zr", "Zr", "Zr", "Zr", "Zr", "Zr", "Zr", "Zr", "O", "O", "O", "O", "O", "O", "O", "O", "O", "O", "O", "O", "O", "O", "O", "O", "O", "O", "O", "O", "O", "O", "O", "O", "Zr", "Zr", "Zr", "Zr", "Zr", "Zr", "Zr", "Zr", "Zr", "Zr", "Zr", "Zr", "O", "O", "O", "O", "O", "O", "O", "O", "O", "O", "O", "O", "Cu", "Cu", "Cu", "Cu", "Cu", "Cu", "Cu", "Cu", "Cu", "Cu", "Cu", "Au", "Au", "Au", "Au", "Au", "Au", "Au", "Au", "Au", "Au", "Au", "Cu", "Cu", "Cu", "Cu", "Cu", "Cu", "Cu", "Cu", "Cu", "Cu", "Cu", "Au", "Au", "Au", "Au", "Au", "Au", "Au", "Au", "Au", "Au", "Au", "Cu", "Cu", "Cu", "Cu", "Cu", "Cu", "Cu", "Cu", "Cu", "Cu", "Cu", "Au", "Au", "Au", "Au", "Au", "Au", "Au", "Au", "Au", "Au", "Au", "Cu", "Cu", "Cu", "Cu", "Cu", "Cu", "Cu", "Cu", "Cu", "Cu", "Cu", "Au", "Au", "Au", "Au", "Au", "Au", "Au", "Au", "Au", "Au", "Au"], "positions_angstrom": [[3.321, 3.567, 5.5], [0.177, 10.31, 5.5], [4.361, 17.054, 5.5], [6.253, 2.902, 5.769], [3.109, 9.646, 5.769], [-0.035, 16.389, 5.769], [1.007, 5.459, 5.839], [5.191, 12.203, 5.839], [2.047, 18.946, 5.839], [4.826, 6.27, 6.024], [1.682, 13.013, 6.024], [-1.461, 19.757, 6.024], [2.987, 5.273, 6.437], [-0.157, 12.016, 6.437], [4.027, 18.76, 6.437], [6.577, 4.881, 6.503], [3.433, 11.625, 6.503], [0.289, 18.368, 6.503], [4.346, 2.312, 6.693], [1.203, 9.055, 6.693], [5.387, 15.798, 6.693], [0.361, 1.599, 6.773], [4.546, 8.342, 6.773], [1.402, 15.086, 6.773], [5.783, 0.697, 7.093], [2.639, 7.441, 7.093], [-0.505, 14.184, 7.093], [2.43, 1.574, 7.156], [-0.713, 8.318, 7.156], [3.471, 15.061, 7.156], [4.626, 4.116, 7.619], [1.482, 10.86, 7.619], [-1.661, 17.603, 7.619], [0.308, 3.471, 7.751], [4.493, 10.214, 7.751], [1.349, 16.958, 7.751], [-0.534, 5.826, 8.326], [3.65, 12.57, 8.326], [0.506, 19.313, 8.326], [2.45, 5.175, 8.499], [-0.694, 11.918, 8.499], [3.491, 18.662, 8.499], [0.43, 0.945, 8.73], [4.614, 7.689, 8.73], [1.47, 14.432, 8.73], [4.364, 1.859, 8.908], [1.22, 8.602, 8.908], [5.405, 15.346, 8.908], [2.452, 0.882, 9.282], [-0.692, 7.625, 9.282], [3.492, 14.368, 9.282], [5.877, 0.402, 9.359], [2.733, 7.146, 9.359], [-0.41, 13.889, 9.359], [0.571, 4.445, 9.516], [4.755, 11.188, 9.516], [1.612, 17.932, 9.516], [4.005, 3.964, 9.645], [0.885, 10.708, 9.645], [5.07, 17.458, 9.64], [2.142, 2.997, 9.989], [6.338, 9.735, 9.984], [3.194, 16.464, 9.985], [6.019, 3.891, 10.165], [2.898, 10.649, 10.184], [-0.247, 17.389, 10.164], [0.861, 6.394, 10.378], [5.079, 13.132, 10.387], [1.887, 19.902, 10.36], [3.8, 5.754, 10.583], [0.735, 12.516, 10.544], [4.901, 19.265, 10.539], [6.179, 1.378, 11.135], [3.042, 8.125, 11.158], [-0.126, 14.873, 11.132], [1.819, 0.78, 11.292], [6.015, 7.5, 11.263], [2.954, 14.222, 11.294], [4.015, 3.229, 11.762], [0.918, 9.994, 11.734], [5.104, 16.809, 11.719], [0.656, 4.093, 11.801], [4.894, 10.892, 11.789], [1.735, 17.625, 11.76], [6.071, 3.193, 12.151], [2.968, 9.953, 12.173], [-0.167, 16.7, 12.152], [2.141, 2.599, 12.253], [6.348, 9.356, 12.181], [3.23, 16.093, 12.156], [5.154, 20.155, 12.378], [4.106, 6.707, 12.397], [1.072, 13.468, 12.334], [0.271, 6.224, 12.404], [4.612, 12.996, 12.472], [1.344, 19.747, 12.382], [5.73, 5.294, 12.655], [2.679, 12.044, 12.801], [-0.473, 18.806, 12.737], [2.266, 6.146, 13.016], [-0.701, 12.921, 13.049], [3.328, 19.581, 12.905], [0.134, 1.874, 13.21], [4.486, 8.719, 13.119], [1.375, 15.43, 13.015], [3.13, 1.194, 13.387], [-0.024, 7.947, 13.351], [4.399, 14.796, 13.308], [4.364, 4.193, 15.208], [0.74, 18.247, 15.415], [4.67, 22.484, 15.098], [2.914, 16.542, 15.406], [-1.486, 19.957, 15.504], [2.308, 11.338, 14.894], [5.057, 14.775, 15.195], [2.065, 6.027, 15.037], [4.709, 9.405, 15.064], [-0.036, 12.978, 15.059], [-0.27, 7.692, 15.241], [2.044, 21.822, 15.352], [0.377, 15.677, 15.317], [3.335, 19.193, 15.251], [2.563, 13.88, 15.423], [-1.783, 17.41, 15.209], [2.216, 8.756, 15.321], [4.84, 12.041, 15.339], [-0.229, 23.644, 15.256], [4.544, 6.771, 15.434], [-0.142, 10.37, 15.275], [6.868, 4.977, 15.27], [0.595, 22.502, 17.474], [-0.31, 16.944, 17.479], [2.845, 20.618, 17.458], [1.833, 15.112, 17.526], [4.896, 18.769, 17.462], [1.074, 9.51, 17.525], [4.03, 13.212, 17.516], [0.504, 4.029, 17.487], [3.316, 7.734, 17.504], [-1.116, 11.331, 17.52], [5.644, 5.793, 17.52], [3.227, 23.359, 17.38], [2.311, 17.92, 17.5], [-1.906, 21.605, 17.424], [4.476, 16.001, 17.463], [0.272, 19.86, 17.392], [3.664, 10.476, 17.384], [-0.734, 14.107, 17.367], [3.08, 5.038, 17.428], [5.892, 8.64, 17.389], [1.423, 12.245, 17.355], [0.857, 6.816, 17.378], [4.475, 4.499, 19.614], [1.613, 19.212, 19.614], [4.562, 22.89, 19.614], [3.803, 17.373, 19.614], [-0.576, 21.051, 19.614], [3.044, 11.855, 19.614], [-1.335, 15.534, 19.614], [2.286, 6.338, 19.614], [5.234, 10.016, 19.614], [0.854, 13.694, 19.614], [0.096, 8.177, 19.614], [1.993, 21.97, 19.614], [1.234, 16.453, 19.614], [4.182, 20.131, 19.614], [3.424, 14.614, 19.614], [-0.956, 18.292, 19.614], [2.665, 9.097, 19.614], [5.614, 12.775, 19.614], [1.906, 3.579, 19.614], [4.855, 7.258, 19.614], [0.475, 10.936, 19.614], [-0.284, 5.418, 19.614], [1.212, 23.282, 21.83], [0.453, 17.765, 21.83], [3.402, 21.443, 21.83], [2.643, 15.926, 21.83], [-1.737, 19.604, 21.83], [1.884, 10.408, 21.83], [4.833, 14.086, 21.83], [1.126, 4.891, 21.83], [4.074, 8.569, 21.83], [-0.306, 12.247, 21.83], [6.264, 6.73, 21.83], [5.884, 3.971, 21.83], [3.022, 18.684, 21.83], [-1.357, 22.362, 21.83], [5.212, 16.845, 21.83], [0.833, 20.523, 21.83], [4.453, 11.328, 21.83], [0.074, 15.006, 21.83], [3.695, 5.81, 21.83], [-0.685, 9.488, 21.83], [2.264, 13.167, 21.83], [1.505, 7.649, 21.83]]}, "run_times": ["search of a film's placings with PET-MAD (196 atoms): 192 s on 16 vCPUs (AMD EPYC).", "r²SCAN+rVV10 relaxation of a slab, 5 runs (88 to 196 atoms): 92 to 1,855 s each on 16 vCPUs (AMD EPYC, Intel Xeon).", "r²SCAN+rVV10 levels of a slab (196 atoms): 319 s on 16 vCPUs (AMD EPYC)."]}